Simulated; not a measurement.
{"material": "Sc₅Pb₃ on ZnO(0001)", "family": "contacts to zinc oxide and gallium oxide", "design": {"semiconductor": "ZnO", "face": "(0001)", "contact": "Sc5Pb3"}, "name": "Sc₅Pb₃ on ZnO(0001)", "semiconductor": "ZnO", "semiconductor_face": "(0001)", "contact": "Sc5Pb3", "contact_structure": "relaxed from COD 2310215", "contact_space_group": "P6_3/mcm", "spin": "none, so any magnetic order is left out", "terminating_element": null, "segregated_element": null, "method": "Periodic cells of alternating semiconductor and contact, each with two interfaces and its own orientation of the contact, which takes the strain. The learned potential PET-MAD chose each cell's endings and arrangement. Our DFT code then relaxed all but the semiconductor's middle in r²SCAN (PAW, 480 eV). A barrier joins r²SCAN's Fermi level to the bulk's HSE06 band edges through the electrostatic potential in that middle, with spin–orbit coupling in the valence edge. It is the named face's, and the interface energy is the mean of that face's and the opposite one's. The interface energy is against the bulk semiconductor and the strained contact, whose strain energy is the learned potential's, at the chemical potentials given, which are in the middle of any range that is left free, and against the pure element for any added atoms. That with no reservoir has each cell at the potentials that favour it least, of those that the two crystals allow. A relaxation has settled once its forces are under 0.12 eV/Å and the next step promises under 0.03 eV, or once they are under 0.35 eV/Å and two steps have gained under 0.03 eV.", "check_against_measurements": {"summary": "This method failed its comparison with measurements on such contacts. Against published electron barriers of 28 contacts on ZnO and β-Ga₂O₃, it was 0.57 eV off (root mean square), and 0.28 eV too low on average. The difference between two contacts was 0.75 eV off, which is worse than the 0.25 eV of predicting none, as it makes barriers vary with the metal far more than measured ones do. Compounds and interface energies are unchecked. That comparison came before the search was made to favour stoichiometric faces, and a rerun of most of its cases was still worse than predicting none. The calculated gaps of ZnO and β-Ga₂O₃ are only 2.50 and 4.19 eV, against a measured 3.35 (as quoted in Allen's thesis, University of Canterbury, 2008) and 4.88 (as quoted by Mock et al., Physical Review B 96, 245205, 2017), so hole barriers are probably too low. So these values are this method's, and aren't known to be a real contact's.", "properties": {}}, "notes": ["on this polar face the barrier is rough, as the potential's slope in the semiconductor's middle is followed in a straight line to the face", "every interface is clean and at 0 K; the search lets the outer 3 to 4 Å of each crystal mix, which for a reactive metal can take up most or all of the contact, as that may be only 11 Å thick", "the search is short and can miss the lowest arrangement, and the barriers have no image lowering or band bending", "the k-mesh is shifted to leave out the zone's centre, so states at a band's very edge aren't sampled; a negative barrier means that the Fermi level lies in the band, and its size is rough", "VASP supplied the band edges' small steps from the k-mesh to the true extrema, and the spin–orbit shift", "in choosing the cells, any more or less O than a stoichiometric face has was priced at whichever end of the semiconductor's range of chemical potentials favours it least", "the search could add or remove outer atoms, so the element that meets the contact needn't be the one that usually ends this face"], "caution": "Some of these results are doubtful; see the notes after them.", "electron_barrier_eV": -0.91, "hole_barrier_eV": 3.41, "hse06_band_gap_eV": 2.5, "interface_energy_J_per_m2": -5.2, "interface_energy_with_no_reservoir_J_per_m2": -3.01, "values_are": "means over the cells", "cells_without_a_result": 0, "barrier_standard_error_eV": 0.27, "barrier_standard_error_is": "from the 0.27 eV by which such a contact's cells usually scatter", "chemical_potentials_against_the_elements_eV": {"Zn": -1.64, "O": -1.64, "Sc": -0.5, "Pb": -0.83}, "cells": [{"contact_face": "(0001)", "contact_strains_percent": [0.7, 0.7], "area_angstrom2": 63.6, "formula": "O73Pb15Sc27Zn63", "electron_barrier_eV": -0.91, "hole_barrier_eV": 3.41, "interface_energy_J_per_m2": -5.2, "rough_electron_barrier_at_the_opposite_face_eV": 0.25, "k_mesh": [4, 4, 1], "largest_force_eV_per_angstrom": 0.047, "relaxation_settled": true, "thickest_mixed_layer_angstrom": 3.9, "contact_atoms": 42, "contact_atoms_over_3.6_angstrom_from_the_semiconductors": 18, "structure_from_the_learned_potential": {"lattice_angstrom": [[-1.619, 8.415, 0.0], [-6.478, -5.61, 0.0], [1.103, -1.165, 41.997]], "species": ["Pb", "Pb", "Pb", "Sc", "Pb", "O", "Sc", "Sc", "O", "Pb", "O", "O", "O", "Sc", "Sc", "Sc", "Sc", "O", "O", "O", "O", "Zn", "Zn", "Zn", "Zn", "Zn", "Zn", "Zn", "O", "O", "O", "O", "O", "O", "O", "Zn", "Zn", "Zn", "Zn", "Zn", "Zn", "Zn", "O", "O", "O", "O", "O", "O", "O", "Zn", "Zn", "Zn", "Zn", "Zn", "Zn", "Zn", "O", "O", "O", "O", "O", "O", "O", "Zn", "Zn", "Zn", "Zn", "Zn", "Zn", "Zn", "O", "O", "O", "O", "O", "O", "O", "Zn", "Zn", "Zn", "Zn", "Zn", "Zn", "Zn", "O", "O", "O", "O", "O", "O", "O", "Zn", "Zn", "Zn", "Zn", "Zn", "Zn", "Zn", "O", "O", "O", "O", "O", "O", "O", "Zn", "Zn", "Zn", "Zn", "Zn", "Zn", "Zn", "Zn", "Zn", "Zn", "O", "O", "Zn", "O", "O", "O", "O", "O", "Zn", "Zn", "Zn", "Zn", "O", "Zn", "Zn", "O", "O", "O", "Zn", "O", "Sc", "Zn", "Zn", "O", "Sc", "O", "O", "O", "O", "Zn", "Sc", "Sc", "Sc", "O", "O", "Sc", "O", "O", "O", "Sc", "Pb", "Sc", "Sc", "Sc", "Pb", "Pb", "Pb", "Pb", "Pb", "Sc", "Sc", "Sc", "Pb", "Sc", "Sc", "Pb", "Pb", "Pb", "Sc", "Sc", "Sc", "Sc", "Sc"], "cartesian_positions_angstrom": [[-3.536, 1.407, -21.115], [-6.537, -1.387, -18.23], [-6.367, -4.807, -16.638], [-5.487, -1.642, -15.326], [-5.423, 4.516, -14.932], [-6.899, -2.419, -14.111], [-2.11, 4.138, -14.729], [-1.33, 1.152, -13.769], [-2.894, 2.321, -14.456], [-5.061, 0.323, -13.19], [-1.68, -0.834, -13.985], [-3.016, 4.742, -13.14], [-6.241, -4.548, -12.498], [-5.651, -2.596, -12.273], [-3.724, 6.442, -12.32], [-3.95, 3.051, -12.421], [-7.057, 2.229, -11.762], [-3.842, -2.446, -11.295], [-5.436, 3.036, -11.023], [-2.054, 6.662, -11.116], [-6.798, -1.98, -10.821], [-2.014, 4.591, -10.231], [-4.509, -0.836, -10.147], [-2.907, 0.853, -11.214], [-0.943, 1.916, -10.019], [-4.686, 1.6, -9.628], [-4.463, 4.578, -10.043], [-1.528, -0.525, -9.874], [-1.62, 4.688, -8.228], [-6.306, 1.846, -8.294], [-4.814, -0.974, -8.204], [-6.577, -3.756, -8.216], [-4.909, 4.715, -8.153], [-1.553, -0.941, -8.025], [-3.351, 1.896, -8.046], [-6.473, -0.012, -7.604], [-4.956, -2.822, -7.567], [-3.228, 5.582, -7.496], [-7.926, 2.785, -7.564], [-1.701, 2.844, -7.489], [-3.23, 0.006, -7.452], [-4.908, 2.916, -7.337], [-4.881, -2.805, -5.588], [-6.476, -0.009, -5.611], [-3.232, -0.012, -5.505], [-4.871, 2.828, -5.429], [0.041, -0.004, -5.593], [-1.621, 2.808, -5.539], [-3.234, 5.608, -5.537], [-6.478, -3.755, -4.907], [-1.605, 4.68, -4.9], [-4.873, -0.944, -4.91], [-6.486, 1.828, -4.888], [-1.585, -0.929, -4.913], [-3.231, 1.863, -4.883], [-4.876, 4.729, -4.884], [-6.478, -3.74, -2.929], [-1.619, 4.675, -2.929], [-4.858, -0.935, -2.929], [-6.478, 1.87, -2.929], [-1.619, -0.935, -2.929], [-3.239, 1.87, -2.929], [-4.858, 4.675, -2.929], [-4.858, -2.805, -2.296], [-6.478, 0.0, -2.296], [-3.239, 0.0, -2.296], [-4.858, 2.805, -2.296], [0.0, 0.0, -2.296], [-1.619, 2.805, -2.296], [-3.239, 5.61, -2.296], [-4.858, -2.805, -0.316], [-6.478, 0.0, -0.316], [-3.239, 0.0, -0.316], [-4.858, 2.805, -0.316], [0.0, 0.0, -0.316], [-1.619, 2.805, -0.316], [-3.239, 5.61, -0.316], [-6.478, -3.74, 0.316], [-1.619, 4.675, 0.316], [-4.858, -0.935, 0.316], [-6.478, 1.87, 0.316], [-1.619, -0.935, 0.316], [-3.239, 1.87, 0.316], [-4.858, 4.675, 0.316], [-6.478, -3.74, 2.296], [-1.619, 4.675, 2.296], [-4.858, -0.935, 2.296], [-6.478, 1.87, 2.296], [-1.619, -0.935, 2.296], [-3.239, 1.87, 2.296], [-4.858, 4.675, 2.296], [-4.858, -2.805, 2.929], [-6.478, 0.0, 2.929], [-3.239, 0.0, 2.929], [-4.858, 2.805, 2.929], [0.0, 0.0, 2.929], [-1.619, 2.805, 2.929], [-3.239, 5.61, 2.929], [-4.85, -2.823, 4.943], [-6.461, 0.019, 4.91], [-3.254, 0.001, 4.923], [-4.874, 2.814, 4.915], [0.009, 0.016, 4.934], [-1.626, 2.807, 4.954], [-3.271, 5.62, 4.921], [-6.479, -3.734, 5.525], [-1.621, 4.709, 5.434], [-4.867, -0.938, 5.502], [-6.474, 1.873, 5.534], [-1.626, -0.924, 5.491], [-3.272, 1.865, 5.498], [-4.852, 4.656, 5.559], [-4.909, 2.743, 8.352], [-4.766, -2.8, 8.115], [-6.492, -0.037, 8.192], [-1.622, -0.919, 7.489], [-1.604, 4.762, 7.43], [0.003, -0.038, 8.074], [-3.327, 1.872, 7.505], [-4.887, -0.983, 7.503], [-6.475, 1.856, 7.529], [-6.473, -3.695, 7.621], [-4.828, 4.618, 7.603], [-1.737, 2.894, 7.865], [-3.202, 5.643, 8.088], [-3.27, -0.024, 8.05], [-5.526, 0.815, 10.293], [-8.223, 3.038, 10.072], [-6.601, -3.465, 9.948], [-4.497, 4.391, 10.532], [-3.122, 5.687, 10.121], [-1.744, 3.052, 9.91], [-3.282, -0.045, 10.037], [-3.166, 1.87, 10.491], [-4.735, -3.131, 10.353], [-1.672, -0.881, 10.927], [-5.193, -1.482, 11.46], [-1.374, 4.804, 10.784], [-1.633, 7.408, 12.275], [-5.108, -5.246, 11.677], [-2.295, 1.343, 12.386], [-1.88, 4.684, 12.767], [-4.734, 4.259, 12.563], [-2.479, -1.249, 12.9], [-4.372, -1.113, 13.694], [-1.122, 0.191, 13.628], [-7.011, 0.442, 13.421], [-3.692, 2.497, 13.143], [-5.871, -4.316, 13.262], [-5.653, 2.0, 13.126], [-3.483, 5.467, 13.776], [-2.046, 6.736, 14.783], [-3.734, 3.569, 14.878], [-3.647, -2.693, 14.982], [-4.303, -4.577, 14.46], [-5.144, 0.54, 15.937], [0.27, -1.35, 16.601], [-4.251, -2.157, 16.774], [-3.249, 2.684, 16.56], [-6.865, -3.449, 15.98], [-1.212, 4.344, 18.05], [-2.122, -0.251, 17.85], [-4.486, 4.379, 18.738], [-6.383, -1.592, 20.787], [-4.884, 0.643, 19.088], [-1.656, 6.606, 20.286], [-6.432, -4.242, 19.307], [-5.928, 2.837, 21.072], [-3.589, -2.528, 21.248], [-2.844, 3.247, 21.031], [-2.563, 1.828, 23.709], [-6.015, -0.5, 25.733], [-2.517, 5.748, 23.012], [-0.149, 0.387, 22.855], [-5.34, 0.557, 22.896], [-4.63, 3.895, 23.957], [-3.265, 0.676, 26.29], [-2.492, 5.916, 26.129]]}, "structure_relaxed_in_r2scan": {"lattice_angstrom": [[-1.619, 8.415, 0.0], [-6.478, -5.61, 0.0], [0.519, -1.342, 41.604]], "species": ["Pb", "Pb", "Pb", "Sc", "Pb", "O", "Sc", "Sc", "O", "Pb", "O", "O", "O", "Sc", "Sc", "Sc", "Sc", "O", "O", "O", "O", "Zn", "Zn", "Zn", "Zn", "Zn", "Zn", "Zn", "O", "O", "O", "O", "O", "O", "O", "Zn", "Zn", "Zn", "Zn", "Zn", "Zn", "Zn", "O", "O", "O", "O", "O", "O", "O", "Zn", "Zn", "Zn", "Zn", "Zn", "Zn", "Zn", "O", "O", "O", "O", "O", "O", "O", "Zn", "Zn", "Zn", "Zn", "Zn", "Zn", "Zn", "O", "O", "O", "O", "O", "O", "O", "Zn", "Zn", "Zn", "Zn", "Zn", "Zn", "Zn", "O", "O", "O", "O", "O", "O", "O", "Zn", "Zn", "Zn", "Zn", "Zn", "Zn", "Zn", "O", "O", "O", "O", "O", "O", "O", "Zn", "Zn", "Zn", "Zn", "Zn", "Zn", "Zn", "Zn", "Zn", "Zn", "O", "O", "Zn", "O", "O", "O", "O", "O", "Zn", "Zn", "Zn", "Zn", "O", "Zn", "Zn", "O", "O", "O", "Zn", "O", "Sc", "Zn", "Zn", "O", "Sc", "O", "O", "O", "O", "Zn", "Sc", "Sc", "Sc", "O", "O", "Sc", "O", "O", "O", "Sc", "Pb", "Sc", "Sc", "Sc", "Pb", "Pb", "Pb", "Pb", "Pb", "Sc", "Sc", "Sc", "Pb", "Sc", "Sc", "Pb", "Pb", "Pb", "Sc", "Sc", "Sc", "Sc", "Sc"], "cartesian_positions_angstrom": [[-2.73, 1.528, -20.57], [-4.377, -0.354, -17.823], [-6.231, -4.704, -16.682], [-5.556, -1.713, -15.316], [-5.357, 4.61, -14.83], [-6.938, -2.492, -14.073], [-2.17, 4.068, -14.664], [-1.371, 1.153, -13.627], [-2.98, 2.275, -14.324], [-5.075, 0.256, -13.185], [-1.543, -0.849, -13.878], [-2.952, 4.708, -13.005], [-6.302, -4.527, -12.36], [-5.734, -2.568, -12.205], [-3.759, 6.404, -12.245], [-3.949, 3.054, -12.336], [-7.054, 2.202, -11.845], [-3.945, -2.496, -11.238], [-5.492, 3.013, -10.968], [-2.0, 6.682, -11.056], [-6.917, -1.948, -10.793], [-2.056, 4.703, -10.228], [-4.424, -0.864, -10.098], [-2.996, 0.77, -11.236], [-1.166, 1.982, -10.089], [-4.731, 1.6, -9.622], [-4.532, 4.585, -10.023], [-1.654, -0.622, -9.878], [-1.674, 4.685, -8.19], [-6.345, 1.835, -8.252], [-4.864, -1.002, -8.17], [-6.662, -3.795, -8.298], [-4.969, 4.695, -8.121], [-1.594, -0.944, -8.003], [-3.413, 1.883, -8.006], [-6.513, -0.026, -7.606], [-5.051, -2.857, -7.606], [-3.285, 5.572, -7.492], [-7.979, 2.779, -7.594], [-1.748, 2.822, -7.519], [-3.278, -0.002, -7.448], [-4.951, 2.903, -7.314], [-4.918, -2.819, -5.6], [-6.5, -0.015, -5.593], [-3.259, -0.022, -5.487], [-4.896, 2.826, -5.4], [0.016, -0.008, -5.596], [-1.642, 2.796, -5.548], [-3.263, 5.597, -5.521], [-6.507, -3.763, -4.914], [-1.63, 4.666, -4.913], [-4.9, -0.96, -4.92], [-6.514, 1.826, -4.894], [-1.604, -0.934, -4.923], [-3.254, 1.859, -4.897], [-4.913, 4.73, -4.889], [-6.478, -3.74, -2.929], [-1.619, 4.675, -2.929], [-4.858, -0.935, -2.929], [-6.478, 1.87, -2.929], [-1.619, -0.935, -2.929], [-3.239, 1.87, -2.929], [-4.858, 4.675, -2.929], [-4.858, -2.805, -2.296], [-6.478, 0.0, -2.296], [-3.239, 0.0, -2.296], [-4.858, 2.805, -2.296], [0.0, 0.0, -2.296], [-1.619, 2.805, -2.296], [-3.239, 5.61, -2.296], [-4.858, -2.805, -0.316], [-6.478, 0.0, -0.316], [-3.239, 0.0, -0.316], [-4.858, 2.805, -0.316], [0.0, 0.0, -0.316], [-1.619, 2.805, -0.316], [-3.239, 5.61, -0.316], [-6.478, -3.74, 0.316], [-1.619, 4.675, 0.316], [-4.858, -0.935, 0.316], [-6.478, 1.87, 0.316], [-1.619, -0.935, 0.316], [-3.239, 1.87, 0.316], [-4.858, 4.675, 0.316], [-6.478, -3.74, 2.296], [-1.619, 4.675, 2.296], [-4.858, -0.935, 2.296], [-6.478, 1.87, 2.296], [-1.619, -0.935, 2.296], [-3.239, 1.87, 2.296], [-4.858, 4.675, 2.296], [-4.858, -2.805, 2.929], [-6.478, 0.0, 2.929], [-3.239, 0.0, 2.929], [-4.858, 2.805, 2.929], [0.0, 0.0, 2.929], [-1.619, 2.805, 2.929], [-3.239, 5.61, 2.929], [-4.911, -2.764, 4.922], [-6.51, 0.033, 4.917], [-3.324, 0.04, 4.943], [-4.904, 2.851, 4.94], [-0.033, 0.049, 4.929], [-1.674, 2.838, 4.944], [-3.282, 5.646, 4.914], [-6.518, -3.69, 5.546], [-1.654, 4.727, 5.51], [-4.933, -0.92, 5.583], [-6.519, 1.891, 5.523], [-1.673, -0.888, 5.458], [-3.296, 1.909, 5.537], [-4.91, 4.732, 5.518], [-5.026, 2.952, 8.113], [-4.941, -2.796, 8.305], [-6.57, 0.077, 8.328], [-1.718, -0.846, 7.453], [-1.671, 4.798, 7.514], [-0.09, 0.054, 8.037], [-3.344, 1.933, 7.611], [-5.004, -0.941, 7.618], [-6.547, 1.903, 7.54], [-6.57, -3.641, 7.572], [-4.933, 4.799, 7.532], [-1.709, 2.948, 8.063], [-3.283, 5.733, 8.087], [-3.351, -0.013, 8.035], [-5.295, -0.461, 10.646], [-8.337, 2.94, 9.992], [-6.922, -3.614, 10.527], [-4.51, 4.438, 10.445], [-3.205, 5.848, 10.11], [-1.967, 3.102, 10.18], [-3.471, 0.1, 10.103], [-3.742, 2.052, 9.985], [-4.871, -3.426, 10.31], [-1.779, -0.728, 11.032], [-5.168, -2.491, 12.216], [-1.375, 5.079, 10.621], [-1.496, 7.208, 12.152], [-4.995, -5.647, 11.27], [-1.587, 1.254, 12.2], [-1.544, 4.568, 12.7], [-4.249, 4.279, 12.41], [-2.302, -1.142, 13.034], [-4.072, -1.055, 13.907], [-0.622, 0.133, 13.601], [-6.662, 0.378, 13.363], [-2.629, 2.907, 12.61], [-5.378, -4.4, 12.848], [-5.4, 1.823, 12.719], [-3.226, 5.52, 13.78], [-1.739, 6.628, 14.684], [-3.234, 3.27, 14.548], [-3.316, -2.984, 14.895], [-3.739, -4.943, 14.051], [-4.914, 0.521, 15.948], [0.462, -1.317, 16.507], [-4.004, -2.412, 16.632], [-2.684, 2.481, 16.282], [-6.324, -4.073, 16.045], [-0.857, 4.422, 17.831], [-2.037, -0.536, 18.032], [-4.171, 4.092, 18.465], [-6.298, -1.527, 20.64], [-4.681, 0.647, 18.997], [-1.659, 6.52, 20.082], [-6.437, -4.131, 19.069], [-5.999, 2.918, 20.906], [-3.458, -2.548, 20.741], [-2.815, 3.127, 20.957], [-2.536, 1.948, 23.781], [-6.826, -1.018, 24.98], [-2.522, 5.673, 22.772], [0.203, 1.862, 22.712], [-5.542, 0.565, 22.675], [-4.921, 3.75, 23.747], [-3.969, 0.566, 26.024], [-3.075, 5.817, 25.874]]}}], "notes_on_the_results": {"notes": ["in cell 1 one or more of the contact's atoms have at least four O neighbours, as in their oxide, which the mixed layer's thickness can miss; the barrier is that of this reacted interface", "in cell 1 the two interfaces together hold much more O than the semiconductor's formula gives, as the search could add and remove atoms; a real contact with less O to draw on could have another barrier", "at electron barriers under 0.37 eV the Fermi level is inside r²SCAN's own conduction band, whose electrons may hold the barrier up", "in its cell the two crystals have mixed, so the interface isn't abrupt: the barrier there is that of the mixed layer found, and not of the contact's own crystal and face, and the interface energy includes the heat of that reaction, as far as this thin cell and short search let it go", "the search could add or remove atoms at the chemical potentials given, as if from a reservoir, and the interface energy includes what that gained; had the two crystals been their only source, with pure elements left over, the same cells would give −3.01 J/m², or less if those elements reacted in turn"]}, "run_times": ["structure search with the learned potential PET-MAD (178 atoms): 575 s on 16 vCPUs (Intel Xeon).", "r²SCAN relaxation in our DFT code (178 atoms): 917 s on 16 vCPUs (Intel Xeon).", "r²SCAN single point in our DFT code (178 atoms): 2,663 s on 16 vCPUs (Intel Xeon)."]}